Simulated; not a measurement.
{"material": "amorphous SiO₂/largely crystalline HfO₂ with an oxide layer of P, at 10.9×10¹⁴ cations/cm²", "family": "thinner and thicker dipole layers between amorphous silica and largely crystalline hafnia", "design": {"dopant": "P", "codopant": null, "share": 50, "cations": 12}, "added_cations_1e14_per_cm2": {"P": 10.88}, "method": "Learned potentials made this structure. NEP89 quenched the two films, and PET-MAD relaxed them, and then, with every mass set to 25 u, melted the middle of the stack at 5000 K, held it at 3200 K for 4.5 ps, cooled it to 1400 K in 9 ps and then to 100 K, and relaxed it. r²SCAN at 500 eV (PAW, Γ point, dipole correction) then relaxed it for up to 12 steps, towards 0.12 eV/Å. Atoms tagged 0 stayed where the potentials put them, and those tagged 2 moved as one body. The undoped stacks' and crystalline oxides' values were calculated beforehand in the DFT code, with the same PAW files. A threshold shift is the vacuum step of a blank, which is the same stack with a layer of HfO₂, less this stack's. In trials with P alone, at eight cations a cell, no chain of bonds joined the silica to the hafnia in 3 of 16 cells. The shift of such a cell is that of two separate faces with the oxide between them, and not of a bonded gate stack. The blank's layer has as many cations as this one. What HSE06 adds to the blank is taken from a blank with eight. No cell was tested for whether bonds still join the silica to the hafnia.", "check_against_measurements": "At this dose the method failed its check. With La, Al and Y, mean shifts from the blank were 0.37 V off, where predicting no shift gives 0.29, though the three came out in the measured order. From the stack with no layer, which wasn't the check's zero, they were 0.20 V off. The measured values were interpolated or scaled from other doses, and the other elements and quantities are unchecked at this one. No measured shift was compared for P.", "limits": "There is no silicon channel, gate metal or fixed charge, and the layer was put at the interface by hand. The potentials have no explicit long-range electrostatics. PET-MAD's energies favour large dipoles more than r²SCAN's do, so it probably exaggerates differences between layers. The slab's free faces can set its gap. The melt's height is fixed by an assumed volume for each oxide, which the added thickness mostly repeats.", "note": "This is one small glass. Its step scatters from glass to glass by 0.6 to 1.2 V, depending on the layer, so only the mean of many is a prediction. A state's shares are as the DFT code divides it among the atoms, and another division would give other shares.", "zero_of_the_shifts": "The blank only adds HfO₂ to HfO₂, which should shift nothing, yet its vacuum step lies 0.41 ± 0.05 V from that of the stack with no layer, for an unknown cause. So the zero of these shifts is unsure by about that much, and those from the blank were mostly more negative than the measured ones.", "threshold_shift_of_all_cells_V": {"mean": -1.039, "standard_error": 0.156, "cells": 119, "mean_from_the_stack_with_no_layer": -0.634}, "r2SCAN": {"vacuum_step_hafnia_less_silica_eV": 0.54, "slab_gap_eV": 3.354, "highest_filled_state_shares": {"O": 0.93, "Si": 0.07, "Hf": 0.0, "P": 0.0}, "lowest_empty_state_shares": {"O": 0.68, "Si": 0.31, "Hf": 0.0, "P": 0.02}, "threshold_shift_V": -3.086, "largest_force_left_eV_per_angstrom": 0.711, "dopants": {"P": {"effective_coordination_number": 3.85, "oxygen_bond_angstrom": 1.536, "share_of_its_oxygens_on_Si": 0.33, "share_of_its_oxygens_on_Hf": 0.4}}, "Si_O_Si_bridges": 40, "oxygens_on_one_Si": 16, "O_O_bonds": 0}, "structure_from_the_learned_potentials": {"cell_angstrom": [10.5, 10.5, 32.0], "elements": "O O Si O O O O Si Si O O Si O O O Si O O Si Si Si O O Si O O O Si O O Si Si O O O O O Si Si O O O Si Si O O Si O O Si O O O O O O O O O Si O Si Si O O O O Si Si O O Si Hf O O O Hf Hf O O O Hf O Hf O Hf Hf O O Hf Hf O O O O Hf O O O O Hf Hf O Hf Hf O O O O O O O O O Hf Hf Hf Hf O O O O O Hf O O Hf O O O O Hf O O O Hf Hf O O O Hf O O O P O O O O O P O O O P P O O P P O P P O O O O O O O O P O O P O O P O O P O O O O O", "tags": "100010111010110001101101111100110011101101010001000101011110010100001000112212121111212222222122211212122112112211121222122111111112122211221221111111111111111111111111111111111111111111", "positions_angstrom": [[10.091, 3.202, 9.859], [0.514, 7.755, 7.952], [7.578, 5.099, 5.99], [5.448, 2.96, 7.345], [0.098, 0.026, 13.236], [6.96, 9.418, 5.773], [10.488, 4.668, 11.989], [1.304, 4.016, 12.617], [2.668, 0.509, 9.452], [1.35, 4.02, 5.406], [2.669, 7.766, 15.159], [0.034, 3.964, 6.39], [1.246, 1.206, 9.797], [9.524, 10.0, 16.148], [3.249, 5.728, 5.636], [6.077, 6.374, 8.244], [7.47, 6.648, 5.417], [9.918, 5.936, 9.723], [10.153, 1.586, 9.88], [3.808, 7.034, 6.4], [7.02, 4.048, 12.164], [8.089, 4.559, 11.036], [5.039, 7.69, 5.572], [9.127, 0.476, 12.689], [2.528, 4.298, 11.576], [9.391, 0.907, 11.14], [8.655, 1.739, 13.578], [10.053, 7.375, 18.338], [6.71, 7.757, 7.677], [0.316, 5.029, 7.582], [6.995, 0.976, 9.528], [3.658, 10.262, 12.408], [4.504, 6.445, 7.774], [2.979, 3.756, 7.477], [7.384, 2.421, 9.702], [5.241, 10.216, 12.729], [9.182, 7.587, 16.961], [4.164, 3.02, 8.302], [9.621, 4.586, 10.62], [5.015, 9.453, 18.619], [4.05, 3.232, 5.154], [2.022, 5.912, 9.392], [5.555, 2.891, 5.738], [1.252, 1.078, 13.712], [9.461, 0.794, 8.584], [3.743, 1.508, 8.71], [9.966, 0.881, 7.055], [6.656, 10.257, 10.502], [0.534, 10.145, 6.742], [2.902, 4.169, 5.886], [2.411, 9.718, 8.482], [6.327, 6.34, 9.844], [6.595, 4.036, 5.226], [6.078, 2.84, 12.082], [0.008, 2.388, 6.778], [7.943, 9.824, 12.7], [6.159, 5.567, 12.241], [4.142, 6.372, 10.961], [1.082, 2.405, 12.795], [0.559, 6.25, 8.593], [9.084, 4.483, 5.825], [6.516, 9.596, 11.957], [1.488, 8.949, 7.396], [4.168, 4.09, 9.574], [8.576, 0.774, 6.245], [6.12, 1.372, 5.563], [6.996, 5.216, 7.526], [7.029, 0.372, 6.499], [3.133, 5.132, 10.319], [2.605, 8.134, 6.51], [6.599, 0.377, 8.124], [6.583, 7.89, 6.053], [10.191, 2.234, 19.826], [0.076, 9.707, 22.448], [6.449, 5.597, 26.838], [1.53, 0.349, 25.032], [3.692, 3.687, 22.745], [2.641, 9.096, 25.314], [1.386, 7.118, 22.376], [9.307, 3.848, 24.834], [4.99, 6.834, 21.287], [10.244, 7.813, 22.948], [10.419, 1.698, 21.865], [6.846, 3.637, 22.576], [4.007, 2.099, 26.803], [3.258, 0.689, 19.175], [0.055, 0.346, 26.42], [4.06, 0.35, 24.838], [9.256, 2.099, 26.794], [2.644, 2.099, 25.323], [7.891, 5.597, 25.311], [9.254, 5.602, 26.79], [6.451, 9.092, 26.839], [3.332, 5.084, 19.451], [1.198, 2.097, 26.846], [5.306, 0.344, 26.423], [4.058, 3.846, 24.839], [8.176, 8.92, 23.15], [1.492, 0.96, 20.085], [6.776, 3.845, 25.032], [3.393, 7.496, 22.466], [5.304, 7.344, 26.417], [7.608, 9.515, 17.784], [5.305, 3.845, 26.424], [7.893, 2.096, 25.316], [5.151, 4.271, 21.498], [3.208, 5.584, 23.238], [1.527, 3.847, 25.033], [3.515, 2.659, 19.407], [8.863, 0.492, 20.301], [9.305, 7.346, 24.827], [6.777, 0.346, 25.029], [7.252, 8.358, 20.548], [2.748, 9.383, 23.144], [5.329, 5.433, 19.82], [0.052, 3.847, 26.422], [4.939, 0.25, 22.777], [2.641, 5.599, 25.317], [1.197, 5.6, 26.84], [9.309, 0.351, 24.832], [9.342, 6.212, 19.19], [4.055, 7.344, 24.833], [6.45, 2.093, 26.843], [1.648, 0.532, 22.094], [8.022, 2.118, 23.246], [2.643, 1.928, 23.201], [8.764, 0.438, 22.39], [5.316, 2.328, 23.063], [2.3, 3.749, 21.301], [3.751, 0.376, 21.158], [9.544, 4.28, 20.78], [0.052, 7.346, 26.414], [5.292, 8.727, 22.891], [1.524, 7.347, 25.022], [4.007, 9.095, 26.789], [7.891, 9.096, 25.309], [7.16, 10.117, 19.722], [6.2, 3.897, 18.797], [6.775, 7.346, 25.021], [1.199, 9.094, 26.839], [6.78, 7.497, 22.232], [9.256, 9.098, 26.784], [4.005, 5.6, 26.794], [9.218, 6.693, 21.635], [2.931, 7.489, 13.571], [6.232, 1.4, 19.064], [2.65, 1.343, 17.26], [7.936, 4.118, 13.575], [7.357, 5.597, 20.58], [9.867, 8.994, 18.633], [7.026, 2.707, 19.294], [4.045, 5.721, 16.232], [2.033, 6.554, 12.93], [7.255, 5.584, 23.192], [4.935, 8.074, 17.996], [2.546, 3.8, 19.791], [3.113, 8.743, 12.729], [6.691, 0.233, 21.746], [4.058, 7.014, 15.585], [8.342, 2.96, 14.534], [3.361, 0.038, 10.85], [1.296, 1.798, 16.755], [8.897, 5.611, 20.559], [1.17, 3.632, 19.163], [7.482, 2.661, 15.658], [8.451, 2.666, 18.729], [6.044, 7.99, 11.68], [4.459, 7.039, 14.02], [5.88, 7.004, 18.44], [3.507, 7.446, 18.26], [1.405, 3.349, 16.398], [9.002, 9.191, 17.238], [4.888, 8.146, 16.377], [2.683, 8.166, 20.5], [2.314, 8.136, 19.055], [0.187, 1.586, 17.742], [7.257, 2.826, 20.818], [0.532, 4.302, 15.464], [2.196, 9.503, 18.448], [9.848, 3.376, 14.976], [5.664, 6.555, 11.222], [0.186, 5.536, 16.145], [1.454, 4.446, 14.204], [2.784, 0.623, 13.431], [1.079, 1.189, 15.329], [1.158, 7.175, 18.659]]}, "structure_after_r2SCAN": {"cell_angstrom": [10.5, 10.5, 32.0], "elements": "O O Si O O O O Si Si O O Si O O O Si O O Si Si Si O O Si O O O Si O O Si Si O O O O O Si Si O O O Si Si O O Si O O Si O O O O O O O O O Si O Si Si O O O O Si Si O O Si Hf O O O Hf Hf O O O Hf O Hf O Hf Hf O O Hf Hf O O O O Hf O O O O Hf Hf O Hf Hf O O O O O O O O O Hf Hf Hf Hf O O O O O Hf O O Hf O O O O Hf O O O Hf Hf O O O Hf O O O P O O O O O P O O O P P O O P P O P P O O O O O O O O P O O P O O P O O P O O O O O", "tags": "100010111010110001101101111100110011101101010001000101011110010100001000112212121111212222222122211212122112112211121222122111111112122211221221111111111111111111111111111111111111111111", "positions_angstrom": [[10.085, 3.245, 9.792], [0.514, 7.755, 7.952], [7.578, 5.099, 5.99], [5.448, 2.96, 7.345], [0.143, 0.076, 12.893], [6.96, 9.418, 5.773], [10.399, 4.743, 11.915], [1.223, 4.191, 12.599], [2.652, 0.518, 9.444], [1.35, 4.02, 5.406], [2.462, 7.469, 14.917], [0.034, 3.964, 6.39], [1.232, 1.226, 9.804], [9.278, 9.548, 15.407], [3.249, 5.728, 5.636], [6.077, 6.374, 8.244], [7.47, 6.648, 5.417], [9.872, 5.968, 9.67], [10.13, 1.628, 9.847], [3.808, 7.034, 6.4], [6.957, 4.055, 12.079], [8.032, 4.568, 10.962], [5.039, 7.69, 5.572], [9.098, 0.505, 12.597], [2.501, 4.397, 11.604], [9.243, 1.039, 11.063], [8.75, 1.77, 13.546], [10.042, 6.81, 17.486], [6.71, 7.757, 7.677], [0.316, 5.029, 7.582], [6.888, 1.104, 9.503], [3.6, 10.299, 12.377], [4.504, 6.445, 7.774], [2.979, 3.756, 7.477], [7.324, 2.549, 9.467], [5.16, 10.148, 12.748], [8.913, 7.138, 16.244], [4.164, 3.02, 8.302], [9.559, 4.614, 10.547], [4.895, 9.23, 18.075], [4.05, 3.232, 5.154], [2.014, 5.921, 9.37], [5.555, 2.891, 5.738], [1.213, 1.146, 13.494], [9.461, 0.794, 8.584], [3.743, 1.508, 8.71], [9.966, 0.881, 7.055], [6.51, 10.442, 10.53], [0.534, 10.145, 6.742], [2.902, 4.169, 5.886], [2.411, 9.718, 8.482], [6.33, 6.338, 9.83], [6.595, 4.036, 5.226], [6.039, 2.836, 11.946], [0.008, 2.388, 6.778], [7.901, 9.875, 12.613], [6.138, 5.602, 12.209], [4.135, 6.424, 10.89], [1.022, 2.585, 12.787], [0.559, 6.25, 8.593], [9.084, 4.483, 5.825], [6.454, 9.657, 11.926], [1.488, 8.949, 7.396], [4.139, 4.092, 9.579], [8.576, 0.774, 6.245], [6.12, 1.372, 5.563], [6.996, 5.216, 7.526], [7.029, 0.372, 6.499], [3.122, 5.161, 10.309], [2.605, 8.134, 6.51], [6.599, 0.377, 8.124], [6.583, 7.89, 6.053], [10.116, 2.027, 19.459], [-0.005, 9.416, 21.945], [6.358, 5.344, 26.293], [1.439, 0.096, 24.487], [3.644, 3.431, 22.22], [2.55, 8.843, 24.769], [1.327, 6.85, 21.82], [9.216, 3.595, 24.289], [4.958, 6.531, 20.8], [10.189, 7.513, 22.395], [10.333, 1.435, 21.444], [6.812, 3.382, 22.04], [3.915, 1.846, 26.258], [3.172, 0.392, 18.773], [-0.037, 0.093, 25.874], [3.969, 0.097, 24.293], [9.164, 1.846, 26.249], [2.553, 1.846, 24.778], [7.8, 5.344, 24.766], [9.162, 5.349, 26.245], [6.359, 8.839, 26.294], [3.318, 4.797, 18.851], [1.106, 1.844, 26.301], [5.214, 0.091, 25.878], [3.966, 3.593, 24.294], [8.088, 8.66, 22.614], [1.427, 0.72, 19.68], [6.685, 3.592, 24.486], [3.348, 7.22, 21.946], [5.213, 7.091, 25.872], [7.544, 9.156, 17.237], [5.214, 3.592, 25.879], [7.801, 1.843, 24.771], [5.118, 4.005, 20.978], [3.156, 5.328, 22.707], [1.436, 3.594, 24.488], [3.464, 2.366, 19.004], [8.867, 0.204, 19.775], [9.213, 7.093, 24.282], [6.686, 0.093, 24.484], [7.157, 8.12, 19.999], [2.646, 9.103, 22.624], [5.294, 5.159, 19.308], [-0.039, 3.594, 25.877], [4.941, -0.003, 22.268], [2.55, 5.346, 24.772], [1.105, 5.347, 26.295], [9.217, 0.098, 24.287], [9.257, 5.829, 18.518], [3.964, 7.092, 24.288], [6.358, 1.84, 26.298], [1.574, 0.242, 21.661], [7.937, 1.844, 22.713], [2.562, 1.699, 22.661], [8.689, 0.152, 21.896], [5.263, 2.07, 22.531], [2.25, 3.622, 20.793], [3.71, 0.072, 20.686], [9.502, 4.054, 20.297], [-0.039, 7.094, 25.869], [5.229, 8.475, 22.349], [1.432, 7.094, 24.477], [3.916, 8.842, 26.244], [7.8, 8.843, 24.764], [7.178, 9.86, 19.154], [6.154, 3.628, 18.277], [6.684, 7.093, 24.476], [1.107, 8.841, 26.294], [6.726, 7.242, 21.684], [9.165, 8.845, 26.239], [3.914, 5.347, 26.249], [9.193, 6.514, 20.958], [2.64, 7.491, 13.306], [6.28, 1.138, 18.487], [2.571, 1.139, 16.856], [7.862, 4.097, 13.493], [7.32, 5.343, 20.021], [9.875, 8.492, 17.775], [7.022, 2.464, 18.76], [4.018, 5.396, 15.656], [1.712, 6.713, 12.508], [7.262, 5.337, 22.636], [4.818, 7.841, 17.489], [2.516, 3.555, 19.294], [2.85, 8.884, 12.733], [6.658, -0.021, 21.193], [3.935, 6.748, 15.153], [8.237, 2.947, 14.461], [3.374, 0.021, 10.801], [1.212, 1.633, 16.473], [8.859, 5.374, 19.954], [1.136, 3.361, 18.685], [7.318, 2.569, 15.507], [8.454, 2.492, 18.228], [6.035, 8.038, 11.593], [4.162, 6.935, 13.553], [5.743, 6.77, 17.95], [3.364, 7.249, 17.619], [1.373, 3.221, 16.123], [8.857, 8.728, 16.55], [4.838, 7.864, 15.848], [2.724, 7.821, 19.951], [2.198, 7.848, 18.555], [0.08, 1.361, 17.393], [7.24, 2.554, 20.289], [0.433, 4.284, 15.471], [2.039, 9.252, 18.039], [9.657, 3.525, 15.042], [5.651, 6.594, 11.191], [0.179, 5.437, 16.367], [1.207, 4.726, 14.182], [2.784, 0.821, 13.287], [0.857, 1.11, 15.057], [1.085, 6.853, 18.224]]}, "run_times": ["melt and quench of 2 cells with the learned potential PET-MAD, 64 runs (186 atoms): 3,452 to 8,199 s each on 4 vCPUs (AMD EPYC, Intel Xeon).", "r²SCAN relaxation, 126 runs (186 atoms): 158 to 898 s each on 16 vCPUs (AMD EPYC, Intel Xeon).", "HSE06 single point, 4 runs (186 atoms): 742 to 1,096 s each on 16 vCPUs (AMD EPYC)."]}